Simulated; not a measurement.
{"formula": "Rb3AcPu2O9", "space_group": "P-3m1", "property": "band gap", "method": {"name": "HSE06, without phonons or spin–orbit coupling", "program": "dft", "known_error": "We have no test on such magnets, and in our tests on four magnetic dioxides of actinides HSE06 missed the measured gap by 0.3 eV on average."}, "notes": ["Spin–orbit coupling, which is left out, splits a partly filled f shell, and may change this gap markedly.", "The remaining notes are on the crystal's structure and ground state.", "A partly filled 5f shell has several states in r²SCAN, and a calculation can end in one that is up to 0.1 eV per atom above the lowest, with another gap and another ranking of the magnetic orders.", "r²SCAN puts the filled 5f levels of plutonium too high and the empty ones too low, so the real gap may be much wider than r²SCAN's, as it was by 1.5 to 2 eV in our tests of three dioxides.", "r²SCAN can choose the wrong magnetic order, or give one to a crystal that really has none."], "caution": "The crystal's structure or ground state is in some doubt; see the notes after the results.", "structure": {"cell": {"a": 6.231, "c": 7.667}, "sites": [["Rb", "1a", 0, 0, 0], ["Rb", "2d", "1/3", "2/3", 0.3303], ["Ac", "1b", 0, 0, 0.5], ["Pu", "2d", "1/3", "2/3", 0.845], ["O", "3e", 0.5, 0, 0], ["O", "6i", 0.1821, 0.8179, 0.6926]], "relaxed_in": "r²SCAN", "starting_structure": "a calculated one from the Alexandria database"}, "values": {"band_gap_eV": 2.51, "gap_type": "indirect", "valence_top_at": "M", "conduction_bottom_at": "A", "least_direct_gap_eV": 2.55, "least_direct_gap_at": "M", "band_gap_with_spin_orbit_eV": null}, "ground_state": {"method": "r²SCAN", "program": "dft", "energy_above_hull_meV_per_atom": 56, "band_gap_eV": 0.74, "band_gap_with_spin_orbit_eV": 0.57, "magnetic_order": "antiferromagnetic"}, "notes_on_the_results": {"notes": ["HSE06 with spin–orbit coupling isn't set up here for magnets. The change that the coupling makes in r²SCAN would leave a gap of 2.34 eV, but what it does to this partly filled shell there needn't hold in HSE06.", "The remaining notes are on the crystal's structure and ground state.", "The ground state's moments on plutonium are the spins alone, without the orbital moments that spin–orbit coupling brings. The real moments on plutonium, and their order, may be quite different, or they may vanish.", "A distortion to a lower symmetry strains the crystal by up to 0.4% and shifts atoms by up to 0.01 Å, which is averaged out in the structure that is given."]}, "run_times": {"this_property": ["HSE06 single point with band energies, with its SCF unconverged (15 atoms, 36 k-points, bands at 4 k-points, spin-polarised): 57 s on 32 vCPUs (Intel Xeon).", "HSE06 single point with band energies (15 atoms, 36 k-points, bands at 4 k-points, spin-polarised): 13 min on 32 vCPUs (Intel Xeon).", "PBEsol+U single point, 2 runs (15 atoms, 16 k-points, spin-polarised): 26 to 41 s each on 4 vCPUs (Intel Xeon).", "PBEsol+U search for the lowest filling of the orbitals (15 atoms, 16 k-points, spin-polarised, light settings): 1.9 min on 4 vCPUs (Intel Xeon).", "HSE06 single point (15 atoms, 36 k-points, spin-polarised): 15 min on 16 vCPUs (Intel Xeon).", "Together these used 12 vCPU-hours."]}}